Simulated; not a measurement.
{"formula": "NiICl4", "space_group": "C2/c", "property": "band gap", "method": {"name": "HSE06, without phonons or spin–orbit coupling", "program": "dft", "known_error": "In our tests HSE06 and r²SCAN disagreed on which magnets are half-metals, as on Co₂MnSi and Co₂FeSi, and we have no test of one spin's gap against measurement."}, "notes": ["HSE06 exaggerates a metal's splitting of the spins, and can make a half-metal of one that really has no such gap, or no moments.", "The calculation keeps the crystal's symmetry, so it could miss a gap that needs orbitals or charges to order, or atoms to pair.", "The remaining notes are on the crystal's structure and ground state.", "r²SCAN+U+rVV10 can choose the wrong magnetic order, or give one to a crystal that really has none."], "caution": "The crystal's structure or ground state is in some doubt; see the notes after the results.", "values": {"band_gap_eV": 0.0, "gap_of_one_spin_eV": 3.01, "sizes_of_the_largest_moments_within_atomic_spheres_μB": {"Ni": 1.61, "I": 0.28}}, "structure": {"cell": {"a": 8.031, "b": 14.614, "c": 6.099, "beta": 118.09}, "sites": [["Ni", "4e", 0, 0.0502, 0.25], ["I", "4e", 0, 0.6616, 0.25], ["Cl", "8f", 0.1917, 0.0546, 0.6823], ["Cl", "8f", 0.1834, 0.1814, 0.222]], "relaxed_in": "r²SCAN+U+rVV10 (U = 2.4 eV on Ni)", "starting_structure": "a calculated one from the Alexandria database"}, "ground_state": {"method": "r²SCAN+U+rVV10", "program": "dft", "energy_above_hull_meV_per_atom": 126, "band_gap_eV": 0.0, "band_gap_with_spin_orbit_eV": 0.0, "magnetic_order": "ferromagnetic"}, "notes_on_the_results": {"notes": ["The bands touch, cross or nearly do, so any gap is under 0.05 eV.", "The band edges aren't followed once the gap has closed, so how far the bands overlap or have crossed is unknown.", "It is a half-metal in HSE06: the minority spin has a gap of 3.01 eV, with the Fermi level about 0.5 eV above the gap's lower edge.", "In r²SCAN+U+rVV10 it is a half-metal too.", "The remaining notes are on the crystal's structure and ground state.", "The crystal comes out as a metal with its U, which suits insulators: a U favours moments, and an order of charges or orbitals that would open a gap can be missed.", "Spin–orbit coupling takes the ground state's density of states at the Fermi level from 0.17 to 0.25 per eV per atom."]}, "run_times": {"this_property": ["HSE06 single point with band energies (12 atoms, 48 k-points, bands at 8 k-points, spin-polarised): 37 s on 16 vCPUs (AMD EPYC).", "HSE06 single point with band energies (12 atoms, 48 k-points, bands at 8 k-points, spin-polarised): 57 s on 32 vCPUs (Intel Xeon).", "PBEsol+U single point, 2 runs (12 atoms, 9 k-points, spin-polarised): 15 to 17 s each on 4 vCPUs (Intel Xeon).", "PBEsol+U search for the lowest filling of the orbitals (12 atoms, 9 k-points, spin-polarised, light settings): 22 s on 4 vCPUs (Intel Xeon).", "Together these used 44 vCPU-minutes."]}}